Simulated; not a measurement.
{"formula": "LaPd4Sb2", "space_group": "P4_2/mnm", "property": "electric field gradients and quadrupole couplings", "method": {"name": "r²SCAN", "program": "our DFT code", "known_error": "In our tests on 74 crystals, 83 quadrupole couplings of various elements lay typically 10% from the measured ones, and within 25% four times in five, though small ones can be far off."}, "notes": ["The gradients are for atoms at rest. Vzz is the tensor's principal value of largest size. A coupling is the size of eQVzz/h, for the isotope's tabulated quadrupole moment Q (Stone, IAEA, INDC(NDS)-0833, 2021).", "Spin–orbit coupling is left out, which can move the gradients at and beside Sb. In our tests it moved some heavy elements' by next to nothing, and Bi's in Bi₂Se₃ by over half.", "The gradient at Pd is what is left of large parts that cancel. In our repeats of gradients over 0.3 × 10²¹ V/m² that passed our other checks, our DFT code's and VASP's sizes differed by over a quarter at 3 of 36 sites of Pd and 12 of 55 of Pt."], "caution": "Some of these results are doubtful; see the notes after them.", "structure": {"cell": {"a": 8.042, "c": 4.325}, "sites": [["La", "2a", 0, 0, 0], ["Pd", "8i", 0.1476, 0.5948, 0], ["Sb", "4f", 0.2817, 0.2817, 0]], "relaxed_in": "r²SCAN", "starting_structure": "a calculated one from the Alexandria database"}, "values": {"sites": {"La": {"Vzz_1e21_V_per_m2": 3.87, "asymmetry": 0.84, "isotope": "139La", "quadrupole_coupling_size_MHz": 19.3, "highest_NQR_line_MHz": 3.82}, "Pd": {"Vzz_1e21_V_per_m2": 1.86, "asymmetry": 0.79, "isotope": "105Pd", "quadrupole_coupling_size_MHz": 29.6, "highest_NQR_line_MHz": 8.11}, "Sb": {"Vzz_1e21_V_per_m2": -18.4, "asymmetry": 0.77, "Vzz_axis": "at right angles to c", "isotope": "121Sb", "quadrupole_coupling_size_MHz": 242, "highest_NQR_line_MHz": 66.4}}}, "ground_state": {"method": "r²SCAN", "program": "our DFT code", "energy_above_hull_meV_per_atom": 24, "magnetic_order": "none"}, "notes_on_the_results": {"notes": ["By Löwdin's projections, Sb's p orbital along the axis of Vzz holds 1.27 electrons, and the two across it 1.13 each on average. These counts move charge from anions to cations, so they compare only between sites with like neighbours, and to about 0.03 electron. In our tests an imbalance of under 0.2 electron followed the gradient poorly.", "At La and Pd, a coarser mesh of k-points may change the gradient by up to a quarter, or by 0.04 × 10²¹ V/m² where it is small.", "Where the asymmetry is near 1, Vzz's sign and axis say little."]}, "run_times": {"this_property": ["Our DFT code, r²SCAN single point with electric field gradients (14 atoms, 640 k-points): 15 s on 16 vCPUs (AMD EPYC).", "Our DFT code, r²SCAN single point with electric field gradients (14 atoms, 288 k-points): 37 s on 4 vCPUs (AMD EPYC).", "Our DFT code, r²SCAN single point (14 atoms, 288 k-points): 55 s on 4 vCPUs (AMD EPYC).", "Together these used 10 vCPU-minutes."]}}